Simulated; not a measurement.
{"formula": "GeO2", "space_group": "P4_2/mnm", "property": "surface energy and band edges", "of": {"face": "(1 0 0)", "termination": "O, with Ge at 0.85 Å beneath it as cut"}, "method": {"name": "r²SCAN on a slab, with HSE06 for the band edges that are marked so", "program": "dft", "known_error": "In our tests on ten faces, ionisation energies were on average 0.4 eV off in HSE06 and 0.8 in r²SCAN, and up to 1.1 and 1.7 too low (MgO), and seven faces' affinities 0.3 and 0.4 eV off on average, and up to 0.9 and 1.2; the surface energy is untested."}, "notes": ["The cut breaks 15.8 Ge–O (1.91 Å) bonds per nm², for the two new faces together.", "The slab is bare and stoichiometric. A learned potential (PET-OMat) chose its cut and starting positions, from which r²SCAN relaxed it, with its middle held. A reconstruction may have been missed.", "The remaining notes are on the crystal's structure and ground state.", "The gap in r²SCAN is typically 20 to 30% too narrow, by our tests."], "values": {"surface_energy_J_per_m2": 1.19, "ionisation_energy_eV": 8.63, "electron_affinity_eV": 6.12, "ionisation_energy_hse06_eV": 9.57, "electron_affinity_hse06_eV": 5.83, "gap_at_face_eV": 2.51, "tensile_surface_stress_averaged_over_directions_N_per_m": 2.4, "outer_atoms_move_out_from_slab_middle_A": {"O": 0.11}}, "structure": {"cell": {"a": 4.411, "c": 2.87}, "sites": [["Ge", "2a", 0, 0, 0], ["O", "4f", 0.306, 0.306, 0]], "relaxed_in": "r²SCAN", "starting_structure": "a measured one from the Crystallography Open Database", "slab": {"atoms": 36, "thickness_A": 26.5, "surface_cell": {"a": 2.87, "b": 4.41, "gamma": 90.0}}}, "ground_state": {"method": "r²SCAN", "program": "dft", "energy_above_hull_meV_per_atom": 0, "magnetic_order": "none"}, "run_times": {"this_property": ["The learned potential PET-OMat, screening and relaxations of candidate slabs, 3 runs (at most 128 atoms): from 31 s (1 face) to 4.1 min (12 faces) on 16 vCPUs, summing to 5.9 min.", "r²SCAN relaxation in a fixed cell, 6 runs (cell with vacuum): from 19 s (30 atoms, 18 k-points, 4 steps) to 1.9 min (54 atoms, 12 k-points, 7 steps) on 16 vCPUs (AMD EPYC), summing to 6.1 min.", "r²SCAN single point, 10 runs: from 2 s (6 atoms, 210 k-points) to 44 s (42 atoms, 28 k-points, cell with vacuum) on 4 vCPUs (AMD EPYC), summing to 3.1 min.", "r²SCAN single point, 3 runs (21 k-points, cell with vacuum): from 19 s (36 atoms) to 52 s (54 atoms) on 16 vCPUs, summing to 2.0 min.", "r²SCAN single point with band energies, 3 runs (cell with vacuum): from 47 s (42 atoms, 28 k-points, bands at 34 k-points) to 2.8 min (54 atoms, 21 k-points, bands at 27 k-points) on 16 vCPUs, summing to 5.3 min.", "r²SCAN single point with band energies, 2 runs (6 atoms, bands at 1 k-point): 2 s (200 k-points) and 2 s (175 k-points) on 4 vCPUs (AMD EPYC).", "HSE06 single point, 4 runs: from 5 s (6 atoms, 200 k-points) to 3.3 min (36 atoms, 10 k-points, cell with vacuum) on 16 vCPUs, summing to 6.3 min.", "Together these used 7.0 vCPU-hours.", "These runs were for 3 cuts of its faces together."]}}